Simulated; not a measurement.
{"formula": "SrLa7", "space_group": "Immm", "property": "Bader charges", "method": {"name": "r²SCAN, with Bader's analysis of the density", "program": "our DFT code", "known_error": "In our tests on over 100 crystals, our DFT code's and VASP's mean charges of an element differed by 0.01 e in the median, and by about 0.3 e at most, in perchlorates, where our DFT code's match a calculation with all the electrons."}, "notes": ["Sites are numbered by element in the order of the structure's list, and are given only where an element's atoms differ by 0.05 e or more.", "A range is over the atoms of one site, which the magnetic order or its distortion makes unlike.", "A Bader charge is not an oxidation state: in a salt it's usually smaller, and in an alloy it also counts how the atoms share the space.", "Our own script averages the atoms' charges, and gives any maximum of the density on a bond between two like atoms of a non-metal or metalloid to those atoms.", "Electrons between the atoms, as in an electride, count as an atom's unless the density has a maximum there.", "The remaining notes are on the crystal's structure and ground state.", "r²SCAN can give a metal moments that are too large, or that the real one lacks, and can choose the wrong order."], "caution": "The crystal's structure or ground state is in some doubt; see the notes after the results.", "values": {"mean_charges_e": {"Sr": 0.98, "La": -0.14}, "charges_of_unlike_sites_e": {"La1": 0.06, "La2": -0.38, "La3": {"from": -0.12, "to": -0.02}}, "mean_basin_volumes_Å3": {"Sr": 27.9, "La": 42.6}}, "structure": {"cell": {"a": 3.798, "b": 11.89, "c": 14.433}, "sites": [["Sr", "2a", 0, 0, 0], ["La", "2d", 0.5, 0, 0.5], ["La", "4j", 0.5, 0, 0.25], ["La", "8l", 0, 0.2264, 0.3667]], "relaxed_in": "r²SCAN", "starting_structure": "a calculated one from the Alexandria database"}, "ground_state": {"method": "r²SCAN", "program": "our DFT code", "energy_above_hull_meV_per_atom": 34, "magnetic_order": "antiferromagnetic"}, "notes_on_the_results": {"notes": ["The remaining notes are on the crystal's structure and ground state.", "In its magnetic order, a distortion strains the crystal by up to 0.4% and shifts atoms by up to 0.07 Å, which is averaged out in the structure that is given."]}, "run_times": {"this_property": ["Our DFT code, r²SCAN single point with Bader charges (16 atoms, 180 k-points, spin-polarised): 5.1 min on 16 vCPUs (Intel Xeon)."]}}